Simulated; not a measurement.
{"formula": "Ba2ZnN2", "space_group": "I4/mmm", "property": "dielectric response", "method": {"name": "r²SCAN perturbation theory, at 0 K", "program": "dft", "known_error": "In our tests against measurements, in r²SCAN, electronic permittivities of main-group and closed-shell compounds were typically 4% too high (65 crystals), and static ones from 20 to 40 were 16% off (20, mostly measured at room temperature)."}, "notes": ["In our tests on crystals that have gaps under 1.5 eV and no Pb or Bi, the electronic permittivity was up to 40% off.", "The indices and the reflectance, at normal incidence, hold well below the gap and above the vibrations, and the polarisability is by Clausius and Mossotti's relation. A single permittivity is a mean over directions, and the single index and the reflectance follow from the mean electronic permittivity. The principal indices are listed lowest first, and the birefringence is their spread.", "Tensors have x along a and y in the plane of a and b, and a Born tensor is that of the atom at its site's listed position, with a row for each direction of the field.", "The listed frequencies are harmonic, at Γ and transverse, with each degenerate set given once. Stability away from Γ wasn't calculated."], "caution": "Some of these results are doubtful; see the notes after them.", "values": {"static_permittivity": 28.6, "electronic_permittivity": 6.36, "ionic_permittivity": 22.3, "refractive_index": 2.52, "principal_refractive_indices": [2.287, 2.287, 2.936], "birefringence": 0.649, "reflectance_below_the_gap": 0.187, "electronic_polarisability_Å3_per_formula_unit": 17.2, "static_permittivity_tensor": [[31.6, 0, 0], [0, 31.6, 0], [0, 0, 22.7]], "electronic_permittivity_tensor": [[5.23, 0, 0], [0, 5.23, 0], [0, 0, 8.62]], "born_charges_e": [{"site": "Ba", "mean": 2.87, "tensor": [[2.61, 0, 0], [0, 2.61, 0], [0, 0, 3.4]]}, {"site": "Zn", "mean": 0.64, "tensor": [[-0.31, 0, 0], [0, -0.31, 0], [0, 0, 2.54]]}, {"site": "N", "mean": -3.19, "tensor": [[-2.46, 0, 0], [0, -2.46, 0], [0, 0, -4.66]]}], "infrared_active_frequencies_cm-1": [92, 159, 223, 651], "permittivity_that_each_adds": [14.3, 3.75, 3.23, 0.94], "other_optical_frequencies_cm-1": [80, 100, 126, 651], "highest_polar_longitudinal_frequency_cm-1": 756}, "structure": {"cell": {"a": 4.175, "c": 12.906}, "sites": [["Ba", "4e", 0, 0, 0.3444], ["Zn", "2a", 0, 0, 0], ["N", "4e", 0, 0, 0.1409]], "relaxed_in": "r²SCAN", "starting_structure": "a measured one from the Crystallography Open Database"}, "ground_state": {"method": "r²SCAN", "program": "dft", "energy_above_hull_meV_per_atom": 0, "magnetic_order": "none"}, "notes_on_the_results": {"notes": ["The least direct gap is only 0.76 eV in r²SCAN, whose gaps are usually too narrow, so the electronic permittivity and the figures that follow from it may be too large. In our tests r²SCAN's ε∞ was 7% above measurement in GaAs, but 29% in Cu₂O, whose band edge has d states.", "Of the 22.3 that the ions add to the mean permittivity, 14.3 comes from the vibration at 92 cm⁻¹ (kinetic energy 50% Zn, 25% Ba and 24% N), 3.75 from that at 159 cm⁻¹ (52% Zn, 25% Ba and 22% N) and 3.23 from that at 223 cm⁻¹ (68% N and 32% Zn). The polar vibrations' mean frequency, weighted by what each adds and taken over inverse squares, is 108 cm⁻¹.", "The lowest optical vibration's kinetic energy is 93% Ba, and the highest one's 100% N.", "The structure's symmetry forbids piezoelectricity.", "The remaining notes are on the crystal's structure and ground state.", "At its size, the gap in r²SCAN is typically 20 to 40% too narrow, by our tests, and can be under half the real one."]}, "run_times": {"this_property": ["r²SCAN DFPT Γ-point phonons, permittivity and Born charges with their ground state (5 atoms, 400 k-points, 800-point k-mesh for the field's response in a reduced basis): 2.8 min on 16 vCPUs (AMD EPYC)."]}}